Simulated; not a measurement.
{"formula": "Ti2VCo", "space_group": "P4/mmm", "property": "electric field gradients and quadrupole couplings", "method": {"name": "r²SCAN", "program": "dft", "known_error": "In our tests on 74 crystals, none a known magnet or with a U, 83 quadrupole couplings lay typically 10% from the measured ones, but small ones can be far off, and in four salts with nearly degenerate d orbitals Fe's Mössbauer splittings were mostly 1.6 to 3 times too large."}, "notes": ["The gradients are for atoms at rest. Vzz is the tensor's principal value of largest size. A coupling is the size of eQVzz/h, for the isotope's tabulated quadrupole moment Q (Stone, IAEA, INDC(NDS)-0833, 2021).", "The gradients are those of the magnetic state, whose order, uneven filling of the orbitals or slight distortion can give a site a gradient or an asymmetry that the structure's symmetry forbids. Where it makes a site's atoms differ, the largest is given. An NQR line leaves out the hyperfine field of that order, which would split it.", "The remaining notes are on the crystal's structure and ground state.", "r²SCAN puts the magnetic metals Cr, Fe and Co too low in energy beside many of their compounds, so one that has been made can seem unstable, most of all where that element is among its competing phases.", "r²SCAN can give a metal moments that are too large, or that the real one lacks, and can choose the wrong order."], "caution": "Some of these results are doubtful; see the notes after them.", "values": {"sites": {"Ti": {"Vzz_1e21_V_per_m2": 0.85, "asymmetry": 0.81, "isotope": "49Ti", "quadrupole_coupling_size_MHz": 5.1, "highest_NQR_line_MHz": 1.02}, "V": {"Vzz_1e21_V_per_m2": 3.56, "asymmetry": 0.0, "Vzz_axis": "along c", "isotope": "51V", "quadrupole_coupling_size_MHz": 4.48, "highest_NQR_line_MHz": 0.96}, "Co": {"Vzz_1e21_V_per_m2": -2.97, "asymmetry": 0.0, "isotope": "59Co", "quadrupole_coupling_size_MHz": 30.1, "highest_NQR_line_MHz": 6.46}}}, "structure": {"cell": {"a": 3.051, "c": 6.234}, "sites": [["Ti", "2g", 0, 0, 0.264], ["V", "1c", 0.5, 0.5, 0], ["Co", "1d", 0.5, 0.5, 0.5]], "relaxed_in": "r²SCAN", "starting_structure": "a calculated one from the Alexandria database"}, "ground_state": {"method": "r²SCAN", "program": "dft", "energy_above_hull_meV_per_atom": 6, "magnetic_order": "antiferromagnetic", "kind_of_order_is_decided_in_this_method": false}, "notes_on_the_results": {"notes": ["By Löwdin's projections, V's d orbitals hold 3.94 electrons, and dxy + dx²−y² − (dxz + dyz)/2 − dz² is +0.02, with z along the axis of Vzz. These counts move charge from anions to cations, so they compare only between sites with like neighbours, and to about 0.03 electron. A positive imbalance makes Vzz more positive, but uneven p orbitals, which aren't counted, often outweigh it.", "At Ti and Co, a coarser mesh of k-points may change the gradient by up to a quarter, or by 0.04 × 10²¹ V/m² where it is small.", "Where the asymmetry is near 1, Vzz's sign and axis say little.", "The remaining notes are on the crystal's structure and ground state.", "Learned potentials relaxed some other structures of this formula and put them higher, and DFT didn't calculate them, so one may still be lower.", "The magnetic order is undecided, since the lowest states are too close to rank with confidence.", "In its magnetic order, a distortion shifts atoms by up to 0.02 Å, which is averaged out in the structure that is given."]}, "run_times": {"this_property": ["r²SCAN single point with electric field gradients, 2 runs (16 atoms, spin-polarised): 28 s (384 k-points) and 43 s (864 k-points) on 16 vCPUs (AMD EPYC).", "r²SCAN single point (16 atoms, 972 k-points, spin-polarised): 76 s on 16 vCPUs (AMD EPYC).", "Together these used 39 vCPU-minutes."]}}